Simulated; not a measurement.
{"formula": "Ba2RhIr3Sn4", "space_group": "P-4m2", "property": "orbital make-up of the electronic states", "method": {"name": "r²SCAN, with Löwdin's projections of the states", "program": "our DFT code", "known_error": "In our tests on 61 crystals, our DFT code and VASP agreed within 0.05 eV on a centre and 1 point on a share nine times in ten, but another choice of orbitals often changes a share by 10 to 60% of itself, and typically moves a centre by 0.1 eV, or by 0.3 for an early metal's d and 0.7 for a metal's p."}, "notes": ["Our DFT code projects the states on free atoms' orbitals, made orthogonal by Löwdin's method, and our own script averages over energy, so counts and shares are approximate.", "A shell's centre is the mean energy of the middle 80% of its filled states, over all its element's atoms, and its marks are the means around their 10% and 90% points. Its count includes its share of the bonds, so a formally empty shell has one too.", "Energies are from the Fermi level, and states are counted down to −12 eV, or −17 for Ba 5p, Sn 5s and Sn 5p. A shell may have gaps between its marks, so its centre is a mean and needn't be a level. Weight in a distant band can pull a mark far out, and the centre too.", "Densities of states are of both spins, and are converged to about 5%, except beside narrow peaks and in dips. Those at the Fermi level are averaged over about 0.1 eV, so beside a steep edge they take in its tail.", "The rest of the states lies in shells that aren't named, such as most elements' outer s, or in no orbital, as between the atoms. Most metals' empty p shells aren't projected on, so their neighbours' counts and shares take in part of that weight.", "The empty d shell of Ba is projected on for the shares, and not for the counts.", "The d shell of Ba is wide enough to take in part of the neighbours' states, so its weight at the Fermi level can be too high.", "These states are calculated without spin–orbit coupling, which would split Ba 5p, Ir 5d and Sn 5p."], "values": {"filled_shells": {"Ba 5p": {"electrons_per_atom": 6.0, "centre_eV": -13.27, "lower_mark_eV": -13.4, "upper_mark_eV": -12.1}, "Rh 4d": {"electrons_per_atom": 8.6, "centre_eV": -2.34, "lower_mark_eV": -3.9, "upper_mark_eV": -1.3}, "Ir 5d": {"electrons_per_atom": 8.3, "centre_eV": -2.39, "lower_mark_eV": -4.1, "upper_mark_eV": -1.1}, "Sn 5s": {"electrons_per_atom": 1.5, "centre_eV": -7.77, "lower_mark_eV": -9.4, "upper_mark_eV": -3.0}, "Sn 5p": {"electrons_per_atom": 2.8, "centre_eV": -3.27, "lower_mark_eV": -6.6, "upper_mark_eV": -0.7}}, "states_at_the_fermi_level_per_eV_per_atom": 0.65, "mean_states_per_eV_per_atom_in_ranges_from_the_fermi_level": {"−1.5 to 0 eV": 0.57, "−0.3 to 0 eV": 0.51, "0 to 0.3 eV": 0.73, "0 to 1.5 eV": 0.54}, "shares_at_the_fermi_level_percent": {"Sn 5p": 32, "Ir 5d": 30, "Ba 5d": 16, "Rh 4d": 11, "Sn 5s": 3, "the rest": 8}, "states_at_the_fermi_level_per_eV_per_atom_of_its_element": {"Ba 5d": 0.52, "Rh 4d": 0.7, "Ir 5d": 0.65, "Sn 5s": 0.054, "Sn 5p": 0.52}}, "structure": {"cell": {"a": 4.628, "c": 10.881}, "sites": [["Ba", "2g", 0, 0.5, 0.2457], ["Rh", "1a", 0, 0, 0], ["Ir", "1b", 0.5, 0.5, 0], ["Ir", "2g", 0, 0.5, 0.6276], ["Sn", "1c", 0.5, 0.5, 0.5], ["Sn", "1d", 0, 0, 0.5], ["Sn", "2g", 0, 0.5, 0.8772]], "relaxed_in": "r²SCAN", "starting_structure": "a calculated one from the Alexandria database"}, "ground_state": {"method": "r²SCAN", "program": "our DFT code", "energy_above_hull_meV_per_atom": 6, "magnetic_order": "none"}, "repeats": [{"of": "the analysis of the shells", "report": ["Our own script projected VASP's r²SCAN states of our DFT code's structure on free atoms' orbitals, made orthogonal by Löwdin's method, so counts and shares are approximate.", "Filled states per atom, of the shells that this analysis covers, with their centre, and in brackets their mean energies around the 10% and the 90% mark: Ba 5p, 6.0 electrons at −13.27 eV (−13.43 to −12.17); Rh 4d, 8.5 electrons at −2.34 eV (−3.91 to −1.33); Ir 5d, 8.3 electrons at −2.39 eV (−4.11 to −1.12); Sn 5s, 1.5 electrons at −7.75 eV (−9.39 to −2.91); Sn 5p, 2.8 electrons at −3.27 eV (−6.57 to −0.67).", "Energies are from the Fermi level, and states are counted down to −12 eV, or −17 for Ba 5p, Sn 5s and Sn 5p. A shell may have gaps between its marks, and a little weight in a distant band can pull either one far out."]}, {"of": "the analysis of the Fermi level", "report": ["Our own script projected VASP's r²SCAN states of our DFT code's structure on free atoms' orbitals, made orthogonal by Löwdin's method, so counts and shares are approximate.", "States at the Fermi level, per eV and per atom of each element: Ba 5d 0.513, Rh 4d 0.695, Ir 5d 0.649, Sn 5s 0.055 and Sn 5p 0.519. So the states there are 16% Ba 5d, 11% Rh 4d, 30% Ir 5d, 3% Sn 5s, 32% Sn 5p and 8% in other orbitals. The d shell of Ba is wide enough to take in part of its neighbours' states, so its share can be too high.", "All the states, of both spins, per eV and atom: 0.648 at the Fermi level. Below it they average 0.510 over 0.3 eV and 0.568 over 1.5 eV, and above it 0.730 and 0.544.", "Within 1.5 eV of the Fermi level, and averaged over about 0.1 eV, that density is highest (1.00) at the lower end of that range. It is lowest (0.35) at the upper end of that range."]}], "notes_on_the_results": {"notes": ["Within 1.5 eV of the Fermi level the density of states, per eV and atom and averaged over about 0.1 eV, is highest (1.00) at the lower end of that range. Within 1.5 eV of the Fermi level it is lowest (0.35) at the upper end of that range."]}, "run_times": {"this_property": ["Our DFT code, r²SCAN single point with density of states, 2 runs (10 atoms, 256 k-points, 1,176-point k-mesh for the density of states): 38 to 44 s each on 16 vCPUs (AMD EPYC).", "Of these, the runs added for the analysis of the shells (methods run: r²SCAN) used 12 vCPU-minutes.", "Of these, the runs added for the analysis of the Fermi level (methods run: r²SCAN) used 10 vCPU-minutes.", "A calculation may also rest on runs that weren't added for it."]}}